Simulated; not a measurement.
{"reaction": "CoCp(C2H4)2 + NH3 → Co(NH2)(C2H4)2 + CpH", "what": "Exchange of Cp in (cyclopentadienyl)bis(ethylene)cobalt with NH3, in the gas", "ligands": {"Cp": "cyclopentadienyl", "C2H4": "ethylene", "NH2": "amido"}, "about": "Each species is calculated as one uncharged molecule in vacuum, in its lowest form found, whatever its form in a real solid, liquid or vapour. Molecules are chosen to fill series, and some have never been made.", "series": ["Exchange of Cp in MCp(C2H4)2 with NH3, in the gas", "Exchange of X in Co(C2H4)2X with NH3, in the gas"], "method": {"program": "The DFT code, in Gaussian basis sets, with all electrons and scalar relativity (X2C).", "structures": "Shapes, conformers and spins were searched with the learned potential OrbMol-v2. The lowest few of each spin were then relaxed in PBE0-D3(BJ), which also gave the harmonic vibrations. That used x2c-TZVPPall on C and H, and the energies' basis on other atoms.", "energies": "Single points on those structures, each with a search for lower electronic states, in x2c-TZVPPall (quadruple zeta from K on) with added diffuse functions, and with no counterpoise correction. Open shells are unrestricted, and so is a singlet where that lowers it. Each species has the spin that is lowest in ωB97M-V, which is the main method. ωB97M(2) is a double hybrid. Its second-order term can fail badly for a partly filled d shell, above all in the first row.", "CCSD(T)": "On restricted Hartree–Fock orbitals, in x2c-TZVPPall, plus MP2's change on going to x2c-QZVPPall with added diffuse functions. Hf to Hg instead have cc-pwCVTZ-PP and cc-pwCVQZ-PP, with core potentials. The valence is correlated, with any shells just under it, and the rest is frozen. It isn't extrapolated to a complete basis.", "thermal_terms": "An ideal gas at 1 bar, of rigid rotors with PBE0-D3(BJ)'s unscaled harmonic vibrations. The entropy of modes under about 100 cm⁻¹ is damped by Grimme's formula. Only one conformer counts, so entropies and free energies of floppy molecules are rough. All the methods share these terms, and the spin–orbit shift.", "charges_and_bond_orders": "Intrinsic charges and spin populations come from the DFT code's own form of intrinsic atomic orbitals, and bond orders are Wiberg–Mayer indices in similar orbitals.", "spin_orbit_coupling": "Only degenerate radicals' first-order lowering is counted, from their PBE0 orbitals, or for a free atom from the DFT code's built-in PBE atom."}, "check_against_measurements": "This reaction counts as unchecked, as the check had too few cases like it. On 30 measured exchange enthalpies (nearly all the mean, per ligand, of replacing all of a centre's halides, methyls or hydrides with HF or water), ωB97M-V is off by a mean of 5 kJ/mol (11%), and passes the marks that were set beforehand.", "check_of_the_search": "Of 139 random reactions that were searched again, with 2.5 times the effort and other random starts, 0 of 263 species and 2 of 32 saddles came out over 4 kJ/mol lower. The largest fall in a barrier was 41 kJ/mol (13%). The reaction enthalpies moved by a mean of 0.1 kJ/mol (0.04%). That leaves out 1 whose repeat hadn't ended.", "doubts": ["Some of these results are doubtful; see the notes after them."], "products_less_reactants": {"enthalpy_at_298_K_kJ_per_mol": {"ωB97M-V": 116.4, "PBE0-D3(BJ)": 113.2, "r²SCAN-D4": 148.6, "ωB97M(2)": 306.5, "CCSD(T)": 194.9}, "agreement": "The 5 values agree on its sign. They span 193 kJ/mol, or 166% of ωB97M-V's.", "its_parts_kJ_per_mol": {"ωB97M-V electronic energy": 126.1, "spin–orbit shift": 0.0, "PBE0-D3(BJ) zero-point energy": -11.2, "heating to 298 K": 1.5}, "PBE0-D3(BJ)_entropy_at_298_K_J_per_mol_K": 63, "ωB97M-V_Gibbs_energy_at_1_bar_kJ_per_mol": {"298 K": 98, "500 K": 84, "700 K": 71}, "D3(BJ)_dispersion's_part_of_PBE0's_value_kJ_per_mol": 14.1}, "barrier": {"path": "One step, in the reactant's spin, in which one molecule of the co-reactant binds to the centre, and passes a hydrogen to the leaving ligand's donor atom. No other mechanism was searched, and one may be faster. No saddle in the product's spin was searched, nor the crossing to it, so the real rate may be higher or lower by powers of ten. Any complex of the two reactants isn't calculated here. Where a Lewis acid meets a base such as NH3 or H2O, the barrier from their complex can be higher by 100 kJ/mol or more.", "search": "It's the lowest found in 32 tries with the learned potential OrbMol-v2, refined in ωB97M-V. It was followed downhill to both sides in ωB97M-V too.", "check_against_measurements": "This kind of step is unchecked, as the check had no such case. A check on 9 measured activation energies (of β-hydride elimination from alkyls of B, Al and Ga, and of the decay of SiH4, Si2H6 and GeH4) missed its marks, as only 5 gave a saddle in PBE0. With ωB97M-V added for such saddles, 9 of the same cases give one, and ωB97M-V is off by a mean of 10 kJ/mol (6.3%), and most on Si2H6, whose saddle lies under its products. Its changes between like molecules are 83% off, and too few are clear for a verdict.", "notes": ["PBE0-D3(BJ) gave no saddle here that could be followed down to both sides, so for this barrier the structures and vibrations of the saddle and the reactants are ωB97M-V's.", "The saddle is a singlet, and leads to products of that spin or to their complex. Reaching the triplet product needs a change of spin, and a saddle in that spin may lie lower."], "from_the_separate_reactants_to_the_saddle_without_tunnelling": {"enthalpy_at_298_K_kJ_per_mol": {"ωB97M-V": 184.7, "PBE0-D3(BJ)": 163.9, "r²SCAN-D4": 201.4, "ωB97M(2)": 364.5}, "agreement": "The 4 values agree on its sign. They span 201 kJ/mol, or 109% of ωB97M-V's.", "no_value": {"CCSD(T)": "A species has opposed spins, which this run wasn't set up to hold."}, "its_parts_kJ_per_mol": {"ωB97M-V electronic energy": 201.0, "spin–orbit shift": 0.0, "ωB97M-V zero-point energy": -16.2, "heating to 298 K": -0.1}, "ωB97M-V_entropy_at_298_K_J_per_mol_K": -125, "ωB97M-V_Gibbs_energy_at_1_bar_kJ_per_mol": {"298 K": 222, "500 K": 249, "700 K": 274}, "D3(BJ)_dispersion's_part_of_PBE0's_value_kJ_per_mol": -13.3}, "saddle_in_ωB97M-V_with_PBE0's_charges_and_orders": {"imaginary_wavenumber_cm⁻¹": 1054, "breaking": [{"bond": "N–H", "length_Å": 1.513, "order": 0.33}, {"bond": "Co–C", "length_Å": 3.231, "order": 0.0}], "forming": [{"bond": "C–H", "length_Å": 1.278, "order": 0.51}, {"bond": "Co–N", "length_Å": 1.95, "order": 0.39}], "moving_hydrogen's_intrinsic_charge_e": 0.25, "centre's_intrinsic_charge_e": 1.05, "atoms_Å": "Co 0.000 0.000 0.000; C 1.419 -2.894 0.215; C 0.347 -2.590 -0.720; C 0.824 -1.723 -1.673; C 2.240 -1.536 -1.443; C 2.606 -2.282 -0.365; H 1.453 -3.831 0.758; H -0.664 -2.967 -0.652; H 0.269 -1.332 -2.512; H 2.888 -0.901 -2.030; H 3.594 -2.328 0.068; C -1.904 0.124 -0.973; C -2.022 -0.239 0.344; H -2.139 1.129 -1.289; H -1.887 -0.624 -1.755; H -2.094 -1.280 0.634; H -2.314 0.481 1.097; C 1.307 1.589 -0.289; C 0.564 1.519 -1.436; H 2.270 1.098 -0.216; H 1.081 2.319 0.478; H 0.930 0.990 -2.304; H -0.243 2.215 -1.609; N 0.710 -0.675 1.687; H 1.167 -1.977 1.068; H 1.457 -0.156 2.132; H 0.040 -0.895 2.414"}}, "rates": {"method": "Transition-state theory for this one path, with no tunnelling or recrossing, for a free precursor molecule in 100 Pa of the co-reactant. It's capped where the step or its reverse would outrun the collisions of hard spheres 5 Å across. Where the two bind by over about 90 kJ/mol, most of the precursor can be held as their complex, and reacts more slowly than this. No saddle in the product's spin was searched, nor the crossing to it, so the real rate may be higher or lower by powers of ten. It's the forward rate alone, in the high-pressure limit, so a small molecule at a reactor's pressure can be far slower, and a surface far faster. The rates aren't checked against measurements, and an error of 10 kJ/mol changes one 8-fold at 300 °C. The methods share their entropies, whose error can be tenfold too, and isn't in the spread.", "200 °C": {"log10_of_the_rate_per_s": {"ωB97M-V": -17.1, "PBE0-D3(BJ)": -14.8, "r²SCAN-D4": -18.9, "ωB97M(2)": -36.9}, "spread_across_methods_in_powers_of_ten": 22.1, "in_ωB97M-V": {"set_by": "the saddle", "ΔH_kJ_per_mol": 187, "log10_of_the_prefactor_of_exp(−ΔH/RT)_per_s": 3.6}}, "300 °C": {"log10_of_the_rate_per_s": {"ωB97M-V": -13.4, "PBE0-D3(BJ)": -11.5, "r²SCAN-D4": -15.0, "ωB97M(2)": -29.8}, "spread_across_methods_in_powers_of_ten": 18.3, "in_ωB97M-V": {"set_by": "the saddle", "ΔH_kJ_per_mol": 189, "log10_of_the_prefactor_of_exp(−ΔH/RT)_per_s": 3.7}}, "400 °C": {"log10_of_the_rate_per_s": {"ωB97M-V": -10.9, "PBE0-D3(BJ)": -9.3, "r²SCAN-D4": -12.2, "ωB97M(2)": -24.8}, "spread_across_methods_in_powers_of_ten": 15.6, "in_ωB97M-V": {"set_by": "the saddle", "ΔH_kJ_per_mol": 190, "log10_of_the_prefactor_of_exp(−ΔH/RT)_per_s": 3.9}}}, "species": [{"species": "CoCp(C2H4)2", "name": "(cyclopentadienyl)bis(ethylene)cobalt", "formula": "C9H13Co", "spin": "singlet", "spins_tried": ["singlet", "triplet"], "starts_relaxed": {"by the learned potential": 74, "by DFT, until clearly higher": 3}, "in_PBE0-D3(BJ)": {"bonds_to_the_centre": [{"ligand": "Cp", "count": 1, "binds": "by 5 of its 5 possible donor atoms", "distances_Å": {"Co–C": [2.058, 2.065, 2.081, 2.092, 2.092]}, "sum_of_those_bonds'_orders": 1.16, "ligand's_intrinsic_charge_e": -0.39}, {"ligand": "C2H4", "count": 2, "binds": "by 2 of its 2 possible donor atoms", "distances_Å": {"Co–C": [2.006, 2.006]}, "sum_of_those_bonds'_orders": 1.01, "ligand's_intrinsic_charge_e": -0.24}], "angles_degrees": {"C2H4–Co–C2H4": [98], "C2H4–Co–Cp": [131]}, "centre's_charge_e": {"intrinsic": 0.87, "Bader": 0.67}, "dipole_moment_D": 0.65, "highest_filled_level_eV": -5.78, "orbital_gap_eV": 5.23, "zero_point_energy_kJ_per_mol": 510.9, "entropy_at_298_K_J_per_mol_K": 411, "strongest_harmonic_infrared_bands_[cm⁻¹,km/mol]": [[433, 42], [835, 44], [1239, 40], [1258, 39], [3143, 48]], "atoms_Å": "Co 0.000 0.000 0.000; C 0.504 -1.819 0.877; C -0.236 -2.028 -0.310; C 0.487 -1.473 -1.403; C 1.665 -0.898 -0.894; C 1.666 -1.093 0.515; H 0.223 -2.123 1.871; H -1.196 -2.515 -0.378; H 0.171 -1.469 -2.434; H 2.417 -0.374 -1.463; H 2.423 -0.734 1.195; C -1.542 0.726 -1.057; C -1.970 0.312 0.208; H -1.447 1.779 -1.287; H -1.723 0.099 -1.923; H -2.486 -0.633 0.328; H -2.210 1.042 0.969; C 0.355 1.407 1.382; C 0.805 1.830 0.128; H 1.056 1.028 2.116; H -0.544 1.831 1.811; H 1.860 1.779 -0.116; H 0.261 2.585 -0.424"}}, {"species": "NH3", "name": "ammonia", "formula": "H3N", "smiles": "N", "spin": "singlet"}, {"species": "Co(NH2)(C2H4)2", "name": "amidobis(ethylene)cobalt", "formula": "C4H10CoN", "spin": "triplet", "⟨S²⟩_in_ωB97M-V": 2.047, "spins_tried": ["singlet", "triplet"], "electronic_energies_of_other_low_spins_over_this_one_kJ_per_mol": {"broken-symmetry singlet (a mixture of spins, with ⟨S²⟩ = 0.89 in ωB97M-V)": {"ωB97M-V": 74.3, "PBE0-D3(BJ)": 69.8, "r²SCAN-D4": 74.0, "ωB97M(2)": 45.0}}, "starts_relaxed": {"by the learned potential": 38, "by DFT, until clearly higher": 4}, "in_PBE0-D3(BJ)": {"bonds_to_the_centre": [{"ligand": "NH2", "count": 1, "distances_Å": {"Co–N": 1.83}, "bond_order": 0.66, "relaxed_force_constant_N_per_m": 300, "ligand's_intrinsic_charge_e": -0.57}, {"ligand": "C2H4", "count": 2, "binds": "by 2 of its 2 possible donor atoms", "distances_Å": {"Co–C": [2.036, 2.095]}, "sum_of_those_bonds'_orders": 0.74, "ligand's_intrinsic_charge_e": -0.25}], "angles_degrees": {"C2H4–Co–C2H4": [121], "C2H4–Co–N": [118]}, "centre's_charge_e": {"intrinsic": 1.06, "Bader": 0.88}, "centre's_intrinsic_spin_population": 2.02, "dipole_moment_D": 1.49, "highest_filled_level_eV": -5.84, "orbital_gap_eV": 4.88, "zero_point_energy_kJ_per_mol": 346.5, "entropy_at_298_K_J_per_mol_K": 393, "strongest_harmonic_infrared_bands_[cm⁻¹,km/mol]": [[307, 101], [354, 50], [645, 78], [1281, 81], [1556, 28]], "atoms_Å": "Co 0.000 0.000 0.000; N 0.488 1.734 0.322; H -0.125 2.532 0.275; H 1.415 2.045 0.565; C 0.957 -1.853 -0.196; C 1.863 -0.813 -0.124; H 0.699 -2.423 0.691; H 0.731 -2.335 -1.138; H 2.352 -0.424 -1.008; H 2.317 -0.545 0.824; C -1.697 -1.015 -0.689; C -1.835 0.354 -0.809; H -1.485 -1.634 -1.551; H -2.107 -1.538 0.169; H -2.344 0.925 -0.039; H -1.702 0.857 -1.758"}}, {"species": "CpH", "name": "cyclopentadiene", "formula": "C5H6", "smiles": "C1=CCC=C1", "spin": "singlet"}], "notes_on_the_results": {"doubts": ["ωB97M-V's reaction energy is 79 kJ/mol below CCSD(T)'s 205 (both electronic), so the main value is unsure.", "The reaction energy by ωB97M(2) lies 158 kJ/mol outside the range of ωB97M-V, PBE0-D3(BJ) and r²SCAN-D4. Either side may be wrong, as where one determinant describes a species badly.", "The barrier by ωB97M(2) lies 163 kJ/mol outside the range of ωB97M-V, PBE0-D3(BJ) and r²SCAN-D4. Either side may be wrong, as where one determinant describes a species badly.", "In ωB97M-V, the saddle is a mixture of spins (⟨S²⟩ is 1.00, against 0.00 for a pure singlet), and its energy isn't corrected for that.", "CCSD(T) is unsure for CoCp(C2H4)2, whose T1 diagnostic is 0.042.", "CCSD(T) is unsure for Co(NH2)(C2H4)2, whose T1 diagnostic is 0.044.", "CCSD(T) is unsure for the saddle, whose T1 diagnostic is 0.066.", "The DFT code warned of the saddle in CCSD(T) (excited root, other roots), so that method's value is less sure."]}, "run_times": ["search over shapes, conformers and spins, with the learned potential OrbMol-v2, 4 runs (4 to 23 atoms): 11 to 280 s each on 4 vCPUs (AMD EPYC, Intel Xeon).", "PBE0-D3(BJ) relaxations and vibrations, in the DFT code, 2 runs (16 to 23 atoms): 572 to 801 s each on 8 vCPUs (AMD EPYC).", "single points in four functionals, with PBE0's charges and bond orders, in the DFT code, 4 runs (16 to 23 atoms): 155 to 709 s each on 8 vCPUs (AMD EPYC).", "PBE0-D3(BJ) relaxations and vibrations, in the DFT code, 2 runs (4 to 11 atoms): 7 to 23 s each on 4 vCPUs (AMD EPYC).", "single points in four functionals, with PBE0's charges and bond orders, in the DFT code, 3 runs (4 to 11 atoms): 7 to 40 s each on 4 vCPUs (AMD EPYC).", "CCSD(T) in a triple-zeta basis, and MP2 in a quadruple-zeta one, in the DFT code, 2 runs (23 to 27 atoms): 32 to 190 s each on one H200.", "CCSD(T) in a triple-zeta basis, and MP2 in a quadruple-zeta one, in the DFT code, 2 runs (4 atoms): 3 to 4 s each on 4 vCPUs (AMD EPYC).", "CCSD(T) in a triple-zeta basis, and MP2 in a quadruple-zeta one, in the DFT code, in which at least one calculation stopped for want of memory (16 atoms): 619 s on 16 vCPUs (AMD EPYC).", "CCSD(T) in a triple-zeta basis, and MP2 in a quadruple-zeta one, in the DFT code (16 atoms): 505 s on 32 vCPUs (AMD EPYC).", "CCSD(T) in a triple-zeta basis, and MP2 in a quadruple-zeta one, in the DFT code (11 atoms): 24 s on 8 vCPUs (AMD EPYC).", "search for the saddle point, with the learned potential OrbMol-v2 (27 atoms): 617 s on 4 vCPUs (AMD EPYC).", "PBE0-D3(BJ) saddle search and vibrations, in the DFT code (27 atoms): 268 s on 16 vCPUs (AMD EPYC).", "ωB97M-V saddle search, relaxations and vibrations, in the DFT code (27 atoms): 3,714 s on 16 vCPUs (AMD EPYC).", "single points in four functionals, with PBE0's charges and bond orders, in the DFT code (27 atoms): 521 s on 16 vCPUs (AMD EPYC).", "CCSD(T) in a triple-zeta basis, and MP2 in a quadruple-zeta one, in the DFT code (23 atoms): 35 s on one H100."]}